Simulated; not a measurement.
{"formula": "Au2ZrAl", "space_group": "Fm-3m", "property": "Bader charges", "method": {"name": "r²SCAN, with Bader's analysis of the density", "program": "our DFT code", "known_error": "In our tests on over 100 crystals, our DFT code's and VASP's mean charges of an element differed by 0.01 e in the median, and by about 0.3 e at most, in perchlorates, where our DFT code's match a calculation with all the electrons."}, "notes": ["A Bader charge is not an oxidation state: in a salt it's usually smaller, and in an alloy it also counts how the atoms share the space.", "Our own script averages the atoms' charges, and gives any maximum of the density on a bond between two like atoms of a non-metal or metalloid to those atoms.", "Electrons between the atoms, as in an electride, count as an atom's unless the density has a maximum there.", "The values leave out spin–orbit coupling."], "structure": {"cell": {"a": 6.61}, "sites": [["Au", "8c", 0.25, 0.25, 0.25], ["Zr", "4a", 0, 0, 0], ["Al", "4b", 0.5, 0.5, 0.5]], "relaxed_in": "r²SCAN", "starting_structure": "a calculated one from the Materials Cloud three-dimensional crystals database, as copied in the data set Massive Atomic Diversity"}, "values": {"mean_charges_e": {"Au": -1.53, "Zr": 1.77, "Al": 1.3}, "mean_basin_volumes_Å3": {"Au": 24.3, "Zr": 13.2, "Al": 10.3}}, "ground_state": {"method": "r²SCAN", "program": "our DFT code", "energy_above_hull_meV_per_atom": 39, "magnetic_order": "none"}, "run_times": {"this_property": ["Our DFT code, r²SCAN single point with Bader charges (4 atoms, 14×14×14 k-mesh): 8 s on 4 vCPUs (AMD EPYC)."]}}